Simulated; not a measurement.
{"material": "amorphous Hf₀.₈Al₀.₂O₁.₉ on GaN", "family": "amorphous insulators on GaN and silicon carbide", "design": {"channel": "GaN", "host": "Hf", "guest": "Al", "share": 0.2, "nitrogen": 0}, "what": "one periodic stack of amorphous Hf₀.₈Al₀.₂O₁.₉ and GaN(0001), with two interfaces", "formula": "Al8Ga120Hf32H18N120O85", "method": "Quenched from the melt with the learned potential PET-MAD, and partly relaxed in r²SCAN with the channel's inner planes held. The barriers use this stack's line-up, HSE06 edges for the channel, and dielectric-dependent PBE0 edges for the vibrating glass. The channel is two mirrored halves, whose backs are capped with hydrogen and face each other across a gap.", "check_against_measurements": {"summary": "Barriers for holes were compared with 18 photoemission values from three groups, mostly of simple oxides on GaN. A change of insulator within one group's values was 0.63 eV off, against 1.03 eV for predicting no change, but among the metal oxides alone it was hardly better than predicting no change. Barriers for electrons failed the same check (1.6 eV off, no better than no change), and oxynitrides, the interface's own dipole and the other properties are unchecked.", "properties": {"barrier for holes": {"bar": "missed, with an error in a change of 0.63 eV, where 0.5 was allowed and predicting no change gives 1.03", "least_change_taken_as_resolved": "0.65 eV"}}, "failed": {"barrier for electrons": "an error in a change of 1.63 eV, against a bar of 0.50 and 1.60 for predicting no change"}}, "known_limit": "Against 12 measured cases on GaN and SiC, ten of this method's conduction edges were within about 0.8 eV, as often high as low. MgO's was about 3 eV too low, and that of an oxide of Al and Ti 1.5 eV too high. So a change in the barrier for electrons between insulators was no better than predicting none.", "caveats": ["By our own rule, a cell is partly crystallised if its cations' strongest Bragg peak is over half a perfect crystal's. Glassy ones have 0.15 to 0.4 of it, and some lie between.", "The hybrid's gaps of these glasses can miss those of real films by about 2 eV either way. Silica's is 9.9 eV against a measured 8.9 (Afanas'ev and Stesmans, 2000), and MgO's barriers on GaN are 2.3 eV for holes and 0.1 for electrons, against a measured 1.2 and 2.8 (Supardan and colleagues, 2019)."], "against_photoemission": "This very pair wasn't compared. In the check's HfO₂ on GaN, the barrier for holes is 0.31 eV above the median of 2 series of measurements (whose values span 1.3 eV). This design may miss by another amount.", "quench_ps": 13.8, "partly_crystallised": false, "strongest_bragg_peak_of_the_cations": 0.226, "barriers_ev": {"electrons": 2.163, "holes": 1.073}, "r2scan_gap_at_one_k_point_ev": 2.415, "largest_force_left_ev_angstrom": 0.057, "structure_from_learned_potential": {"lattice_angstrom": [[9.567, 5.524, 0.0], [-9.567, 5.524, 0.0], [0.0, 0.0, 46.619]], "sites_fractional": [["Ga", 0.9968, 0.5013, 0.6025], ["Ga", 0.1634, 0.8336, 0.6015], ["Ga", 0.9942, 0.9993, 0.6033], ["Ga", 0.1646, 0.3375, 0.6001], ["Ga", 0.3346, 0.6736, 0.5996], ["Ga", 0.3313, 0.1669, 0.6016], ["Ga", 0.4963, 0.5014, 0.6032], ["Ga", 0.6651, 0.8374, 0.6017], ["Ga", 0.4989, 0.0067, 0.5976], ["Ga", 0.6645, 0.3355, 0.6014], ["Ga", 0.8279, 0.6656, 0.6026], ["Ga", 0.8317, 0.1696, 0.6011], ["N", 0.1642, 0.6664, 0.5878], ["N", 0.3275, 0.0004, 0.5871], ["N", 0.1627, 0.1666, 0.5892], ["N", 0.3332, 0.5037, 0.5879], ["N", 0.5015, 0.8393, 0.5868], ["N", 0.4961, 0.3356, 0.5881], ["N", 0.6626, 0.6683, 0.589], ["N", 0.832, 0.002, 0.5881], ["N", 0.6675, 0.1726, 0.5867], ["N", 0.8309, 0.5016, 0.5882], ["N", 0.9942, 0.8338, 0.5888], ["N", 0.9993, 0.3374, 0.5875], ["Ga", 0.1658, 0.6662, 0.5461], ["Ga", 0.3317, 0.9998, 0.5455], ["Ga", 0.1659, 0.166, 0.5465], ["Ga", 0.334, 0.5004, 0.546], ["Ga", 0.5008, 0.8339, 0.5453], ["Ga", 0.4995, 0.3338, 0.5463], ["Ga", 0.6661, 0.6666, 0.5467], ["Ga", 0.8336, 0.0002, 0.5463], ["Ga", 0.6677, 0.1683, 0.5454], ["Ga", 0.8332, 0.5003, 0.5463], ["Ga", 0.9988, 0.8334, 0.5467], ["Ga", 0.9999, 0.3343, 0.5459], ["N", 0.0, 0.5, 0.5324], ["N", 0.1667, 0.8333, 0.5324], ["N", 0.0, 0.0, 0.5324], ["N", 0.1667, 0.3333, 0.5324], ["N", 0.3333, 0.6667, 0.5324], ["N", 0.3333, 0.1667, 0.5324], ["N", 0.5, 0.5, 0.5324], ["N", 0.6667, 0.8333, 0.5324], ["N", 0.5, 0.0, 0.5324], ["N", 0.6667, 0.3333, 0.5324], ["N", 0.8333, 0.6667, 0.5324], ["N", 0.8333, 0.1667, 0.5324], ["Ga", 0.0, 0.5, 0.4904], ["Ga", 0.1667, 0.8333, 0.4904], ["Ga", 0.0, 0.0, 0.4904], ["Ga", 0.1667, 0.3333, 0.4904], ["Ga", 0.3333, 0.6667, 0.4904], ["Ga", 0.3333, 0.1667, 0.4904], ["Ga", 0.5, 0.5, 0.4904], ["Ga", 0.6667, 0.8333, 0.4904], ["Ga", 0.5, 0.0, 0.4904], ["Ga", 0.6667, 0.3333, 0.4904], ["Ga", 0.8333, 0.6667, 0.4904], ["Ga", 0.8333, 0.1667, 0.4904], ["N", 0.1667, 0.6667, 0.4767], ["N", 0.3333, 1.0, 0.4767], ["N", 0.1667, 0.1667, 0.4767], ["N", 0.3333, 0.5, 0.4767], ["N", 0.5, 0.8333, 0.4767], ["N", 0.5, 0.3333, 0.4767], ["N", 0.6667, 0.6667, 0.4767], ["N", 0.8333, 1.0, 0.4767], ["N", 0.6667, 0.1667, 0.4767], ["N", 0.8333, 0.5, 0.4767], ["N", 0.0, 0.8333, 0.4767], ["N", 1.0, 0.3333, 0.4767], ["Ga", 0.1667, 0.6667, 0.4347], ["Ga", 0.3333, 1.0, 0.4347], ["Ga", 0.1667, 0.1667, 0.4347], ["Ga", 0.3333, 0.5, 0.4347], ["Ga", 0.5, 0.8333, 0.4347], ["Ga", 0.5, 0.3333, 0.4347], ["Ga", 0.6667, 0.6667, 0.4347], ["Ga", 0.8333, 1.0, 0.4347], ["Ga", 0.6667, 0.1667, 0.4347], ["Ga", 0.8333, 0.5, 0.4347], ["Ga", 0.0, 0.8333, 0.4347], ["Ga", 1.0, 0.3333, 0.4347], ["N", 0.0, 0.5, 0.421], ["N", 0.1667, 0.8333, 0.421], ["N", 0.0, 0.0, 0.421], ["N", 0.1667, 0.3333, 0.421], ["N", 0.3333, 0.6667, 0.421], ["N", 0.3333, 0.1667, 0.421], ["N", 0.5, 0.5, 0.421], ["N", 0.6667, 0.8333, 0.421], ["N", 0.5, 0.0, 0.421], ["N", 0.6667, 0.3333, 0.421], ["N", 0.8333, 0.6667, 0.421], ["N", 0.8333, 0.1667, 0.421], ["Ga", 0.0, 0.5, 0.379], ["Ga", 0.1667, 0.8333, 0.379], ["Ga", 0.0, 0.0, 0.379], ["Ga", 0.1667, 0.3333, 0.379], ["Ga", 0.3333, 0.6667, 0.379], ["Ga", 0.3333, 0.1667, 0.379], ["Ga", 0.5, 0.5, 0.379], ["Ga", 0.6667, 0.8333, 0.379], ["Ga", 0.5, 0.0, 0.379], ["Ga", 0.6667, 0.3333, 0.379], ["Ga", 0.8333, 0.6667, 0.379], ["Ga", 0.8333, 0.1667, 0.379], ["N", 0.1667, 0.6667, 0.3653], ["N", 0.3333, 1.0, 0.3653], ["N", 0.1667, 0.1667, 0.3653], ["N", 0.3333, 0.5, 0.3653], ["N", 0.5, 0.8333, 0.3653], ["N", 0.5, 0.3333, 0.3653], ["N", 0.6667, 0.6667, 0.3653], ["N", 0.8333, 1.0, 0.3653], ["N", 0.6667, 0.1667, 0.3653], ["N", 0.8333, 0.5, 0.3653], ["N", 0.0, 0.8333, 0.3653], ["N", 1.0, 0.3333, 0.3653], ["H", 0.3333, 1.0, 0.3434], ["H", 0.1667, 0.1667, 0.3434], ["H", 0.3333, 0.5, 0.3434], ["H", 0.5, 0.8333, 0.3434], ["H", 0.6667, 0.6667, 0.3434], ["H", 0.6667, 0.1667, 0.3434], ["H", 0.8333, 0.5, 0.3434], ["H", 0.0, 0.8333, 0.3434], ["H", 1.0, 0.3333, 0.3434], ["Ga", 0.9998, 0.4966, 0.0002], ["Ga", 0.1597, 0.8282, 0.9979], ["Ga", 0.9978, 0.0008, 0.001], ["Ga", 0.1711, 0.3341, 0.0025], ["Ga", 0.3342, 0.6659, 0.0016], ["Ga", 0.328, 0.16, 0.9987], ["Ga", 0.4984, 0.4984, 0.001], ["Ga", 0.6672, 0.8309, 0.9997], ["Ga", 0.5018, 0.9971, 0.0004], ["Ga", 0.6643, 0.3299, 0.0013], ["Ga", 0.8327, 0.6614, 0.0016], ["Ga", 0.8325, 0.1647, 0.9995], ["N", 0.167, 0.6675, 0.0135], ["N", 0.3307, 0.9945, 0.0118], ["N", 0.1678, 0.1649, 0.0146], ["N", 0.3347, 0.5005, 0.0152], ["N", 0.502, 0.8322, 0.0144], ["N", 0.4945, 0.3278, 0.0135], ["N", 0.6665, 0.6645, 0.0139], ["N", 0.8303, 0.9986, 0.0137], ["N", 0.6673, 0.1641, 0.0141], ["N", 0.8311, 0.4945, 0.0147], ["N", 0.9978, 0.8329, 0.0139], ["N", 0.9997, 0.3295, 0.0137], ["Ga", 0.1667, 0.6674, 0.0554], ["Ga", 0.3327, 0.999, 0.0548], ["Ga", 0.1674, 0.1664, 0.0561], ["Ga", 0.3339, 0.5004, 0.0565], ["Ga", 0.5007, 0.8334, 0.0559], ["Ga", 0.4989, 0.3322, 0.0555], ["Ga", 0.6668, 0.6667, 0.0558], ["Ga", 0.8327, 0.9999, 0.0556], ["Ga", 0.6671, 0.1663, 0.0558], ["Ga", 0.8331, 0.4991, 0.0561], ["Ga", 0.0003, 0.8335, 0.0557], ["Ga", 0.9995, 0.3328, 0.0557], ["N", 0.0, 0.5, 0.0694], ["N", 0.1667, 0.8333, 0.0694], ["N", 0.0, 0.0, 0.0694], ["N", 0.1667, 0.3333, 0.0694], ["N", 0.3333, 0.6667, 0.0694], ["N", 0.3333, 0.1667, 0.0694], ["N", 0.5, 0.5, 0.0694], ["N", 0.6667, 0.8333, 0.0694], ["N", 0.5, 0.0, 0.0694], ["N", 0.6667, 0.3333, 0.0694], ["N", 0.8333, 0.6667, 0.0694], ["N", 0.8333, 0.1667, 0.0694], ["Ga", 0.0, 0.5, 0.1114], ["Ga", 0.1667, 0.8333, 0.1114], ["Ga", 0.0, 0.0, 0.1114], ["Ga", 0.1667, 0.3333, 0.1114], ["Ga", 0.3333, 0.6667, 0.1114], ["Ga", 0.3333, 0.1667, 0.1114], ["Ga", 0.5, 0.5, 0.1114], ["Ga", 0.6667, 0.8333, 0.1114], ["Ga", 0.5, 0.0, 0.1114], ["Ga", 0.6667, 0.3333, 0.1114], ["Ga", 0.8333, 0.6667, 0.1114], ["Ga", 0.8333, 0.1667, 0.1114], ["N", 0.1667, 0.6667, 0.1252], ["N", 0.3333, 1.0, 0.1252], ["N", 0.1667, 0.1667, 0.1252], ["N", 0.3333, 0.5, 0.1252], ["N", 0.5, 0.8333, 0.1252], ["N", 0.5, 0.3333, 0.1252], ["N", 0.6667, 0.6667, 0.1252], ["N", 0.8333, 1.0, 0.1252], ["N", 0.6667, 0.1667, 0.1252], ["N", 0.8333, 0.5, 0.1252], ["N", 0.0, 0.8333, 0.1252], ["N", 1.0, 0.3333, 0.1252], ["Ga", 0.1667, 0.6667, 0.1671], ["Ga", 0.3333, 1.0, 0.1671], ["Ga", 0.1667, 0.1667, 0.1671], ["Ga", 0.3333, 0.5, 0.1671], ["Ga", 0.5, 0.8333, 0.1671], ["Ga", 0.5, 0.3333, 0.1671], ["Ga", 0.6667, 0.6667, 0.1671], ["Ga", 0.8333, 1.0, 0.1671], ["Ga", 0.6667, 0.1667, 0.1671], ["Ga", 0.8333, 0.5, 0.1671], ["Ga", 0.0, 0.8333, 0.1671], ["Ga", 1.0, 0.3333, 0.1671], ["N", 0.0, 0.5, 0.1809], ["N", 0.1667, 0.8333, 0.1809], ["N", 0.0, 0.0, 0.1809], ["N", 0.1667, 0.3333, 0.1809], ["N", 0.3333, 0.6667, 0.1809], ["N", 0.3333, 0.1667, 0.1809], ["N", 0.5, 0.5, 0.1809], ["N", 0.6667, 0.8333, 0.1809], ["N", 0.5, 0.0, 0.1809], ["N", 0.6667, 0.3333, 0.1809], ["N", 0.8333, 0.6667, 0.1809], ["N", 0.8333, 0.1667, 0.1809], ["Ga", 0.0, 0.5, 0.2228], ["Ga", 0.1667, 0.8333, 0.2228], ["Ga", 0.0, 0.0, 0.2228], ["Ga", 0.1667, 0.3333, 0.2228], ["Ga", 0.3333, 0.6667, 0.2228], ["Ga", 0.3333, 0.1667, 0.2228], ["Ga", 0.5, 0.5, 0.2228], ["Ga", 0.6667, 0.8333, 0.2228], ["Ga", 0.5, 0.0, 0.2228], ["Ga", 0.6667, 0.3333, 0.2228], ["Ga", 0.8333, 0.6667, 0.2228], ["Ga", 0.8333, 0.1667, 0.2228], ["N", 0.1667, 0.6667, 0.2366], ["N", 0.3333, 1.0, 0.2366], ["N", 0.1667, 0.1667, 0.2366], ["N", 0.3333, 0.5, 0.2366], ["N", 0.5, 0.8333, 0.2366], ["N", 0.5, 0.3333, 0.2366], ["N", 0.6667, 0.6667, 0.2366], ["N", 0.8333, 1.0, 0.2366], ["N", 0.6667, 0.1667, 0.2366], ["N", 0.8333, 0.5, 0.2366], ["N", 0.0, 0.8333, 0.2366], ["N", 1.0, 0.3333, 0.2366], ["H", 0.3333, 1.0, 0.2585], ["H", 0.1667, 0.1667, 0.2585], ["H", 0.3333, 0.5, 0.2585], ["H", 0.5, 0.8333, 0.2585], ["H", 0.6667, 0.6667, 0.2585], ["H", 0.6667, 0.1667, 0.2585], ["H", 0.8333, 0.5, 0.2585], ["H", 0.0, 0.8333, 0.2585], ["H", 1.0, 0.3333, 0.2585], ["O", 0.1763, 0.3493, 0.6405], ["O", 0.1452, 0.4989, 0.6851], ["O", 0.4099, 0.2326, 0.7931], ["O", 0.5805, 0.2075, 0.8585], ["O", 0.9707, 0.606, 0.9079], ["Hf", 0.8167, 0.866, 0.6738], ["O", 0.0014, 0.965, 0.7649], ["O", 0.9127, 0.9584, 0.7123], ["O", 0.1916, 0.3475, 0.9628], ["O", 0.7101, 0.5358, 0.8604], ["O", 0.649, 0.6706, 0.6894], ["Al", 0.9833, 0.7597, 0.8921], ["O", 0.9899, 0.0057, 0.6442], ["O", 0.6682, 0.0419, 0.8488], ["Hf", 0.0431, 0.8781, 0.7259], ["O", 0.0301, 0.4932, 0.7367], ["Hf", 0.6413, 0.4859, 0.6685], ["Hf", 0.9726, 0.3275, 0.7653], ["Hf", 0.6687, 0.1709, 0.9361], ["O", 0.654, 0.4813, 0.9174], ["Hf", 0.5106, 0.8788, 0.6624], ["O", 0.6488, 0.4565, 0.7446], ["O", 0.3341, 0.6925, 0.9097], ["O", 0.4979, 0.4924, 0.9613], ["O", 0.5383, 0.1484, 0.7409], ["O", 0.118, 0.4078, 0.9154], ["O", 0.0779, 0.1196, 0.9121], ["O", 0.2036, 0.9667, 0.8136], ["Hf", 0.1779, 0.8164, 0.8376], ["Hf", 0.471, 0.894, 0.7826], ["O", 0.2949, 0.3556, 0.6897], ["O", 0.986, 0.744, 0.8549], ["Hf", 0.0276, 0.2195, 0.9386], ["Hf", 0.3168, 0.5196, 0.6647], ["O", 0.5432, 0.7518, 0.8546], ["O", 0.0105, 0.0392, 0.9625], ["Hf", 0.1332, 0.9991, 0.934], ["O", 0.1592, 0.6044, 0.8605], ["O", 0.3683, 0.6948, 0.639], ["Al", 0.9718, 0.1319, 0.7215], ["O", 0.1214, 0.4607, 0.7901], ["O", 0.8076, 0.6437, 0.6425], ["O", 0.3218, 0.7674, 0.8146], ["Hf", 0.7092, 0.2237, 0.825], ["Hf", 0.2155, 0.6395, 0.7209], ["O", 0.8344, 0.6427, 0.9622], ["O", 0.5066, 0.2876, 0.6867], ["O", 0.3679, 0.5543, 0.732], ["O", 0.8755, 0.2204, 0.8051], ["O", 0.4993, 0.0241, 0.637], ["Hf", 0.692, 0.3816, 0.8843], ["Hf", 0.6611, 0.09, 0.7196], ["Al", 0.9848, 0.6385, 0.946], ["Hf", 0.1678, 0.1698, 0.6643], ["O", 0.667, 0.927, 0.6938], ["Hf", 0.8394, 0.5797, 0.8282], ["O", 0.6292, 0.2923, 0.9626], ["O", 0.5323, 0.6643, 0.9176], ["O", 0.5317, 0.9913, 0.9611], ["Al", 0.2862, 0.3702, 0.728], ["O", 0.0113, 0.1943, 0.6857], ["O", 0.1315, 0.1924, 0.8049], ["Al", 0.4953, 0.1664, 0.6577], ["O", 0.0044, 0.5101, 0.962], ["O", 0.7967, 0.3406, 0.7603], ["Al", 0.1794, 0.6358, 0.7924], ["O", 0.2379, 0.9877, 0.7462], ["O", 0.8127, 0.3088, 0.9066], ["O", 0.6701, 0.819, 0.9596], ["Al", 0.6671, 0.8912, 0.8354], ["Hf", 0.0091, 0.4385, 0.8832], ["Hf", 0.323, 0.5081, 0.932], ["O", 0.0498, 0.6607, 0.8094], ["O", 0.3567, 0.3676, 0.9136], ["Hf", 0.7035, 0.671, 0.9342], ["O", 0.7922, 0.6921, 0.8034], ["Hf", 0.0057, 0.6746, 0.6661], ["O", 0.5379, 0.8927, 0.7424], ["O", 0.1402, 0.8058, 0.6397], ["O", 0.6912, 0.7556, 0.7511], ["Hf", 0.8395, 0.5059, 0.7328], ["O", 0.6201, 0.8623, 0.7981], ["O", 0.6322, 0.3273, 0.6406], ["O", 0.33, 0.1572, 0.642], ["O", 0.6673, 0.8591, 0.6418], ["O", 0.5654, 0.0949, 0.7957], ["O", 0.1902, 0.0614, 0.6957], ["O", 0.841, 0.1901, 0.6393], ["O", 0.1328, 0.744, 0.7029], ["Hf", 0.4751, 0.3216, 0.9368], ["O", 0.5345, 0.2096, 0.911], ["Hf", 0.9444, 0.3239, 0.6686], ["O", 0.3113, 0.1422, 0.9573], ["Hf", 0.3635, 0.7192, 0.8683], ["O", 0.8518, 0.4073, 0.8533], ["O", 0.9792, 0.4963, 0.6425], ["Hf", 0.3773, 0.1349, 0.7169], ["O", 0.2746, 0.731, 0.7611], ["O", 0.3985, 0.7196, 0.6917], ["O", 0.0156, 0.2844, 0.8629], ["O", 0.8688, 0.7939, 0.9118], ["O", 0.3724, 0.9027, 0.8642], ["Al", 0.5411, 0.0438, 0.874], ["Hf", 0.9839, 0.164, 0.8301], ["O", 0.838, 0.1733, 0.958], ["Hf", 0.5098, 0.8226, 0.9363], ["O", 0.7924, 0.2568, 0.6968], ["Hf", 0.5838, 0.3012, 0.7718], ["O", 0.1083, 0.2767, 0.7405], ["O", 0.3522, 0.2666, 0.7413], ["O", 0.5853, 0.9929, 0.9072], ["O", 0.1468, 0.9049, 0.8996], ["O", 0.1146, 0.8172, 0.9582], ["O", 0.9343, 0.6988, 0.7454], ["O", 0.4872, 0.5024, 0.6438], ["O", 0.4889, 0.0404, 0.6884], ["O", 0.3644, 0.6693, 0.9627], ["Hf", 0.5586, 0.731, 0.7222], ["O", 0.8476, 0.9561, 0.827], ["Hf", 0.2179, 0.098, 0.7834], ["Hf", 0.8108, 0.8502, 0.7837], ["O", 0.8183, 0.5161, 0.69], ["O", 0.9482, 0.8003, 0.6851], ["O", 0.8373, 0.1272, 0.7425], ["O", 0.7053, 0.3897, 0.8075]]}, "structure_after_r2scan": {"lattice_angstrom": [[9.567, 5.524, 0.0], [-9.567, 5.524, 0.0], [0.0, 0.0, 46.619]], "sites_fractional": [["Ga", 0.9985, 0.5003, 0.6025], ["Ga", 0.1645, 0.8328, 0.6015], ["Ga", 0.9957, 0.9984, 0.6034], ["Ga", 0.1663, 0.3367, 0.6003], ["Ga", 0.336, 0.6725, 0.6], ["Ga", 0.3335, 0.1663, 0.6017], ["Ga", 0.4982, 0.5006, 0.6032], ["Ga", 0.6666, 0.8363, 0.6018], ["Ga", 0.5002, 0.0052, 0.598], ["Ga", 0.6662, 0.3347, 0.6013], ["Ga", 0.8294, 0.6647, 0.6026], ["Ga", 0.8333, 0.169, 0.6014], ["N", 0.1659, 0.6658, 0.5879], ["N", 0.3292, 0.9998, 0.5871], ["N", 0.1645, 0.1659, 0.5893], ["N", 0.3347, 0.5029, 0.588], ["N", 0.5028, 0.8383, 0.587], ["N", 0.4979, 0.335, 0.5881], ["N", 0.664, 0.6676, 0.5889], ["N", 0.8335, 0.0015, 0.5882], ["N", 0.6689, 0.1715, 0.5869], ["N", 0.8327, 0.501, 0.5882], ["N", 0.9956, 0.8331, 0.5887], ["N", 0.0009, 0.3364, 0.5876], ["Ga", 0.1661, 0.6661, 0.5462], ["Ga", 0.332, 0.9998, 0.5457], ["Ga", 0.1661, 0.1659, 0.5467], ["Ga", 0.3342, 0.5004, 0.5461], ["Ga", 0.5009, 0.8338, 0.5455], ["Ga", 0.4997, 0.3339, 0.5464], ["Ga", 0.6663, 0.6666, 0.5467], ["Ga", 0.8337, 0.0003, 0.5465], ["Ga", 0.6679, 0.1682, 0.5456], ["Ga", 0.8335, 0.5003, 0.5464], ["Ga", 0.9989, 0.8333, 0.5467], ["Ga", 0.0, 0.3342, 0.5461], ["N", 0.0, 0.5, 0.5324], ["N", 0.1667, 0.8333, 0.5324], ["N", 0.0, 0.0, 0.5324], ["N", 0.1667, 0.3333, 0.5324], ["N", 0.3333, 0.6667, 0.5324], ["N", 0.3333, 0.1667, 0.5324], ["N", 0.5, 0.5, 0.5324], ["N", 0.6667, 0.8333, 0.5324], ["N", 0.5, 0.0, 0.5324], ["N", 0.6667, 0.3333, 0.5324], ["N", 0.8333, 0.6667, 0.5324], ["N", 0.8333, 0.1667, 0.5324], ["Ga", 0.0, 0.5, 0.4904], ["Ga", 0.1667, 0.8333, 0.4904], ["Ga", 0.0, 0.0, 0.4904], ["Ga", 0.1667, 0.3333, 0.4904], ["Ga", 0.3333, 0.6667, 0.4904], ["Ga", 0.3333, 0.1667, 0.4904], ["Ga", 0.5, 0.5, 0.4904], ["Ga", 0.6667, 0.8333, 0.4904], ["Ga", 0.5, 0.0, 0.4904], ["Ga", 0.6667, 0.3333, 0.4904], ["Ga", 0.8333, 0.6667, 0.4904], ["Ga", 0.8333, 0.1667, 0.4904], ["N", 0.1667, 0.6667, 0.4767], ["N", 0.3333, 1.0, 0.4767], ["N", 0.1667, 0.1667, 0.4767], ["N", 0.3333, 0.5, 0.4767], ["N", 0.5, 0.8333, 0.4767], ["N", 0.5, 0.3333, 0.4767], ["N", 0.6667, 0.6667, 0.4767], ["N", 0.8333, 1.0, 0.4767], ["N", 0.6667, 0.1667, 0.4767], ["N", 0.8333, 0.5, 0.4767], ["N", 0.0, 0.8333, 0.4767], ["N", 1.0, 0.3333, 0.4767], ["Ga", 0.1667, 0.6667, 0.4347], ["Ga", 0.3333, 1.0, 0.4347], ["Ga", 0.1667, 0.1667, 0.4347], ["Ga", 0.3333, 0.5, 0.4347], ["Ga", 0.5, 0.8333, 0.4347], ["Ga", 0.5, 0.3333, 0.4347], ["Ga", 0.6667, 0.6667, 0.4347], ["Ga", 0.8333, 1.0, 0.4347], ["Ga", 0.6667, 0.1667, 0.4347], ["Ga", 0.8333, 0.5, 0.4347], ["Ga", 0.0, 0.8333, 0.4347], ["Ga", 1.0, 0.3333, 0.4347], ["N", 0.0, 0.5, 0.421], ["N", 0.1667, 0.8333, 0.421], ["N", 0.0, 0.0, 0.421], ["N", 0.1667, 0.3333, 0.421], ["N", 0.3333, 0.6667, 0.421], ["N", 0.3333, 0.1667, 0.421], ["N", 0.5, 0.5, 0.421], ["N", 0.6667, 0.8333, 0.421], ["N", 0.5, 0.0, 0.421], ["N", 0.6667, 0.3333, 0.421], ["N", 0.8333, 0.6667, 0.421], ["N", 0.8333, 0.1667, 0.421], ["Ga", 0.0, 0.5, 0.379], ["Ga", 0.1667, 0.8333, 0.379], ["Ga", 0.0, 0.0, 0.379], ["Ga", 0.1667, 0.3333, 0.379], ["Ga", 0.3333, 0.6667, 0.379], ["Ga", 0.3333, 0.1667, 0.379], ["Ga", 0.5, 0.5, 0.379], ["Ga", 0.6667, 0.8333, 0.379], ["Ga", 0.5, 0.0, 0.379], ["Ga", 0.6667, 0.3333, 0.379], ["Ga", 0.8333, 0.6667, 0.379], ["Ga", 0.8333, 0.1667, 0.379], ["N", 0.1667, 0.6667, 0.3653], ["N", 0.3333, 1.0, 0.3653], ["N", 0.1667, 0.1667, 0.3653], ["N", 0.3333, 0.5, 0.3653], ["N", 0.5, 0.8333, 0.3653], ["N", 0.5, 0.3333, 0.3653], ["N", 0.6667, 0.6667, 0.3653], ["N", 0.8333, 1.0, 0.3653], ["N", 0.6667, 0.1667, 0.3653], ["N", 0.8333, 0.5, 0.3653], ["N", 0.0, 0.8333, 0.3653], ["N", 1.0, 0.3333, 0.3653], ["H", 0.3333, 1.0, 0.3434], ["H", 0.1667, 0.1667, 0.3434], ["H", 0.3333, 0.5, 0.3434], ["H", 0.5, 0.8333, 0.3434], ["H", 0.6667, 0.6667, 0.3434], ["H", 0.6667, 0.1667, 0.3434], ["H", 0.8333, 0.5, 0.3434], ["H", 0.0, 0.8333, 0.3434], ["H", 1.0, 0.3333, 0.3434], ["Ga", 0.002, 0.4975, 0.0002], ["Ga", 0.1617, 0.8289, 0.998], ["Ga", 0.0002, 0.002, 0.0009], ["Ga", 0.1736, 0.3351, 0.0023], ["Ga", 0.3368, 0.6671, 0.0011], ["Ga", 0.3305, 0.1611, 0.9984], ["Ga", 0.5009, 0.499, 0.0009], ["Ga", 0.6699, 0.8319, 0.9995], ["Ga", 0.5045, 0.998, 0.0], ["Ga", 0.6666, 0.3306, 0.0013], ["Ga", 0.8349, 0.6623, 0.0017], ["Ga", 0.8353, 0.1659, 0.9995], ["N", 0.1696, 0.6685, 0.0135], ["N", 0.3331, 0.9954, 0.0117], ["N", 0.1705, 0.1661, 0.0144], ["N", 0.3372, 0.5018, 0.015], ["N", 0.5045, 0.833, 0.0142], ["N", 0.4965, 0.3283, 0.0134], ["N", 0.6686, 0.6653, 0.0139], ["N", 0.8327, 0.9997, 0.0137], ["N", 0.6697, 0.1649, 0.0141], ["N", 0.8333, 0.4954, 0.0148], ["N", 1.0, 0.834, 0.0139], ["N", 0.0024, 0.3307, 0.0137], ["Ga", 0.1672, 0.6675, 0.0553], ["Ga", 0.333, 0.9992, 0.0547], ["Ga", 0.1677, 0.1666, 0.0559], ["Ga", 0.334, 0.5006, 0.0563], ["Ga", 0.5009, 0.8335, 0.0557], ["Ga", 0.4989, 0.3322, 0.0554], ["Ga", 0.6669, 0.6669, 0.0557], ["Ga", 0.8329, 0.0, 0.0555], ["Ga", 0.6674, 0.1663, 0.0557], ["Ga", 0.8333, 0.4992, 0.0561], ["Ga", 0.0004, 0.8337, 0.0556], ["Ga", 0.9998, 0.3329, 0.0556], ["N", 0.0, 0.5, 0.0694], ["N", 0.1667, 0.8333, 0.0694], ["N", 0.0, 0.0, 0.0694], ["N", 0.1667, 0.3333, 0.0694], ["N", 0.3333, 0.6667, 0.0694], ["N", 0.3333, 0.1667, 0.0694], ["N", 0.5, 0.5, 0.0694], ["N", 0.6667, 0.8333, 0.0694], ["N", 0.5, 0.0, 0.0694], ["N", 0.6667, 0.3333, 0.0694], ["N", 0.8333, 0.6667, 0.0694], ["N", 0.8333, 0.1667, 0.0694], ["Ga", 0.0, 0.5, 0.1114], ["Ga", 0.1667, 0.8333, 0.1114], ["Ga", 0.0, 0.0, 0.1114], ["Ga", 0.1667, 0.3333, 0.1114], ["Ga", 0.3333, 0.6667, 0.1114], ["Ga", 0.3333, 0.1667, 0.1114], ["Ga", 0.5, 0.5, 0.1114], ["Ga", 0.6667, 0.8333, 0.1114], ["Ga", 0.5, 0.0, 0.1114], ["Ga", 0.6667, 0.3333, 0.1114], ["Ga", 0.8333, 0.6667, 0.1114], ["Ga", 0.8333, 0.1667, 0.1114], ["N", 0.1667, 0.6667, 0.1252], ["N", 0.3333, 1.0, 0.1252], ["N", 0.1667, 0.1667, 0.1252], ["N", 0.3333, 0.5, 0.1252], ["N", 0.5, 0.8333, 0.1252], ["N", 0.5, 0.3333, 0.1252], ["N", 0.6667, 0.6667, 0.1252], ["N", 0.8333, 1.0, 0.1252], ["N", 0.6667, 0.1667, 0.1252], ["N", 0.8333, 0.5, 0.1252], ["N", 0.0, 0.8333, 0.1252], ["N", 1.0, 0.3333, 0.1252], ["Ga", 0.1667, 0.6667, 0.1671], ["Ga", 0.3333, 1.0, 0.1671], ["Ga", 0.1667, 0.1667, 0.1671], ["Ga", 0.3333, 0.5, 0.1671], ["Ga", 0.5, 0.8333, 0.1671], ["Ga", 0.5, 0.3333, 0.1671], ["Ga", 0.6667, 0.6667, 0.1671], ["Ga", 0.8333, 1.0, 0.1671], ["Ga", 0.6667, 0.1667, 0.1671], ["Ga", 0.8333, 0.5, 0.1671], ["Ga", 0.0, 0.8333, 0.1671], ["Ga", 1.0, 0.3333, 0.1671], ["N", 0.0, 0.5, 0.1809], ["N", 0.1667, 0.8333, 0.1809], ["N", 0.0, 0.0, 0.1809], ["N", 0.1667, 0.3333, 0.1809], ["N", 0.3333, 0.6667, 0.1809], ["N", 0.3333, 0.1667, 0.1809], ["N", 0.5, 0.5, 0.1809], ["N", 0.6667, 0.8333, 0.1809], ["N", 0.5, 0.0, 0.1809], ["N", 0.6667, 0.3333, 0.1809], ["N", 0.8333, 0.6667, 0.1809], ["N", 0.8333, 0.1667, 0.1809], ["Ga", 0.0, 0.5, 0.2228], ["Ga", 0.1667, 0.8333, 0.2228], ["Ga", 0.0, 0.0, 0.2228], ["Ga", 0.1667, 0.3333, 0.2228], ["Ga", 0.3333, 0.6667, 0.2228], ["Ga", 0.3333, 0.1667, 0.2228], ["Ga", 0.5, 0.5, 0.2228], ["Ga", 0.6667, 0.8333, 0.2228], ["Ga", 0.5, 0.0, 0.2228], ["Ga", 0.6667, 0.3333, 0.2228], ["Ga", 0.8333, 0.6667, 0.2228], ["Ga", 0.8333, 0.1667, 0.2228], ["N", 0.1667, 0.6667, 0.2366], ["N", 0.3333, 1.0, 0.2366], ["N", 0.1667, 0.1667, 0.2366], ["N", 0.3333, 0.5, 0.2366], ["N", 0.5, 0.8333, 0.2366], ["N", 0.5, 0.3333, 0.2366], ["N", 0.6667, 0.6667, 0.2366], ["N", 0.8333, 1.0, 0.2366], ["N", 0.6667, 0.1667, 0.2366], ["N", 0.8333, 0.5, 0.2366], ["N", 0.0, 0.8333, 0.2366], ["N", 1.0, 0.3333, 0.2366], ["H", 0.3333, 1.0, 0.2585], ["H", 0.1667, 0.1667, 0.2585], ["H", 0.3333, 0.5, 0.2585], ["H", 0.5, 0.8333, 0.2585], ["H", 0.6667, 0.6667, 0.2585], ["H", 0.6667, 0.1667, 0.2585], ["H", 0.8333, 0.5, 0.2585], ["H", 0.0, 0.8333, 0.2585], ["H", 1.0, 0.3333, 0.2585], ["O", 0.1804, 0.3476, 0.6406], ["O", 0.1493, 0.4964, 0.685], ["O", 0.4192, 0.2304, 0.793], ["O", 0.5947, 0.21, 0.8588], ["O", 0.9761, 0.6072, 0.9077], ["Hf", 0.8204, 0.8609, 0.6736], ["O", 0.007, 0.9627, 0.7638], ["O", 0.9159, 0.954, 0.7117], ["O", 0.1954, 0.3485, 0.9627], ["O", 0.7225, 0.5387, 0.8601], ["O", 0.6526, 0.6666, 0.6897], ["Al", 0.9946, 0.7631, 0.8917], ["O", 0.9932, 0.0031, 0.6441], ["O", 0.6818, 0.0438, 0.8492], ["Hf", 0.0474, 0.8736, 0.7258], ["O", 0.0369, 0.4889, 0.7363], ["Hf", 0.6458, 0.4836, 0.6687], ["Hf", 0.9817, 0.3247, 0.7654], ["Hf", 0.6751, 0.1734, 0.9361], ["O", 0.661, 0.485, 0.9173], ["Hf", 0.5141, 0.876, 0.6627], ["O", 0.6548, 0.447, 0.744], ["O", 0.3462, 0.6969, 0.9085], ["O", 0.5019, 0.4922, 0.9613], ["O", 0.5412, 0.1406, 0.7417], ["O", 0.1259, 0.4094, 0.9153], ["O", 0.0839, 0.1211, 0.9119], ["O", 0.2142, 0.9657, 0.8119], ["Hf", 0.189, 0.8199, 0.8371], ["Hf", 0.4817, 0.8965, 0.7829], ["O", 0.2999, 0.3529, 0.6898], ["O", 0.9982, 0.7493, 0.8546], ["Hf", 0.0322, 0.2205, 0.9383], ["Hf", 0.3218, 0.5172, 0.6651], ["O", 0.5556, 0.7543, 0.8547], ["O", 0.0139, 0.0413, 0.9625], ["Hf", 0.1351, 0.9981, 0.9337], ["O", 0.1682, 0.6047, 0.8602], ["O", 0.3716, 0.6921, 0.6392], ["Al", 0.9756, 0.1265, 0.7216], ["O", 0.1316, 0.4613, 0.7895], ["O", 0.8091, 0.6427, 0.6423], ["O", 0.3339, 0.7663, 0.8148], ["Hf", 0.7256, 0.2273, 0.8256], ["Hf", 0.2215, 0.6376, 0.7212], ["O", 0.837, 0.6425, 0.9624], ["O", 0.5111, 0.2853, 0.6869], ["O", 0.3736, 0.5503, 0.732], ["O", 0.8891, 0.2198, 0.8055], ["O", 0.5022, 0.0215, 0.6373], ["Hf", 0.703, 0.3855, 0.8845], ["Hf", 0.6669, 0.0864, 0.7202], ["Al", 0.9878, 0.6389, 0.9459], ["Hf", 0.1711, 0.1662, 0.6646], ["O", 0.6705, 0.9241, 0.6939], ["Hf", 0.8516, 0.5814, 0.828], ["O", 0.6338, 0.2936, 0.9626], ["O", 0.5395, 0.6649, 0.9179], ["O", 0.5374, 0.9926, 0.961], ["Al", 0.2906, 0.3661, 0.728], ["O", 0.0156, 0.1918, 0.686], ["O", 0.1399, 0.1905, 0.804], ["Al", 0.4995, 0.1648, 0.6578], ["O", 0.0066, 0.5105, 0.9621], ["O", 0.8044, 0.3341, 0.7603], ["Al", 0.1907, 0.6362, 0.7925], ["O", 0.2431, 0.9819, 0.7457], ["O", 0.8221, 0.3107, 0.9068], ["O", 0.6758, 0.8199, 0.9596], ["Al", 0.6794, 0.8932, 0.8355], ["Hf", 0.0195, 0.4393, 0.8828], ["Hf", 0.3301, 0.5092, 0.9317], ["O", 0.0619, 0.6615, 0.8095], ["O", 0.3627, 0.3686, 0.9132], ["Hf", 0.7124, 0.6748, 0.9338], ["O", 0.8049, 0.6933, 0.8029], ["Hf", 0.0133, 0.6728, 0.6664], ["O", 0.5465, 0.8905, 0.7429], ["O", 0.1431, 0.8056, 0.6396], ["O", 0.6956, 0.751, 0.7517], ["Hf", 0.8449, 0.4973, 0.732], ["O", 0.6301, 0.8642, 0.7983], ["O", 0.6358, 0.3251, 0.6405], ["O", 0.3344, 0.1569, 0.642], ["O", 0.6694, 0.8552, 0.6418], ["O", 0.5803, 0.0979, 0.7962], ["O", 0.1952, 0.0573, 0.6953], ["O", 0.8453, 0.1889, 0.6397], ["O", 0.1419, 0.7429, 0.7024], ["Hf", 0.4813, 0.3237, 0.9364], ["O", 0.5436, 0.2144, 0.9108], ["Hf", 0.9493, 0.3221, 0.6691], ["O", 0.3153, 0.1441, 0.957], ["Hf", 0.3734, 0.7202, 0.8668], ["O", 0.8635, 0.4105, 0.8533], ["O", 0.9839, 0.4944, 0.6424], ["Hf", 0.3824, 0.1297, 0.7169], ["O", 0.2837, 0.7305, 0.7611], ["O", 0.4034, 0.7168, 0.6921], ["O", 0.0246, 0.2846, 0.8627], ["O", 0.8848, 0.8003, 0.9128], ["O", 0.384, 0.9051, 0.8635], ["Al", 0.5526, 0.0451, 0.8736], ["Hf", 0.9967, 0.1621, 0.8303], ["O", 0.8432, 0.1756, 0.9583], ["Hf", 0.5155, 0.8242, 0.9358], ["O", 0.7993, 0.2573, 0.6978], ["Hf", 0.5948, 0.2967, 0.7726], ["O", 0.1131, 0.2718, 0.7403], ["O", 0.3515, 0.2585, 0.7413], ["O", 0.5951, 0.997, 0.9072], ["O", 0.1579, 0.9074, 0.8997], ["O", 0.1161, 0.8172, 0.9584], ["O", 0.9398, 0.6914, 0.744], ["O", 0.4905, 0.4993, 0.6436], ["O", 0.4944, 0.0392, 0.6887], ["O", 0.3698, 0.6717, 0.9623], ["Hf", 0.5644, 0.7274, 0.7227], ["O", 0.8586, 0.9554, 0.8268], ["Hf", 0.2286, 0.0997, 0.782], ["Hf", 0.8185, 0.8498, 0.7836], ["O", 0.8244, 0.513, 0.6892], ["O", 0.952, 0.7954, 0.685], ["O", 0.8421, 0.1213, 0.7428], ["O", 0.719, 0.3909, 0.8076]]}, "definitions": "The barrier for holes is the channel's valence edge less the insulator's, and that for electrons is the insulator's conduction edge less the channel's. By our own rule, the glass's valence edge passes over one filled level for every 20 anions, which in oxides usually puts it 0.2 to 0.7 eV under the highest, and with nitrogen can put it further. Its conduction edge passes over up to as many empty levels that are spread over fewer than ten atoms.", "run_times": ["r²SCAN and HSE06 on the channel's crystal (4 atoms): 11 s on 16 vCPUs (Intel Xeon).", "melt, quench and vibrations of the glass with PET-MAD, 6 runs (116 atoms): 1,861 to 2,797 s each on 4 vCPUs (AMD EPYC).", "r²SCAN relaxation of the glass in the DFT code, 6 runs (116 atoms): 190 to 754 s each on 16 vCPUs (AMD EPYC, Intel Xeon).", "levels of the glass in the DFT code, once with HSE06 and twice with dielectric-dependent PBE0, 6 runs (116 atoms): 586 to 992 s each on 16 vCPUs (AMD EPYC, Intel Xeon).", "melt and quench of the insulator on the channel with PET-MAD, 10 runs (293 atoms): 662 to 1,706 s each on 16 vCPUs (AMD EPYC, Intel Xeon).", "r²SCAN relaxation of the stack in the DFT code, 10 runs (383 atoms): 480 to 2,943 s each on 16 vCPUs (AMD EPYC, Intel Xeon)."]}